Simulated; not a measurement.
{"formula": "KSbCl4", "space_group": "C2/c", "property": "electric field gradients and quadrupole couplings", "method": {"name": "r²SCAN+rVV10", "program": "dft", "known_error": "In our tests on 74 crystals, 83 quadrupole couplings of various elements lay typically 10% from the measured ones, and within 25% four times in five, though small ones can be far off."}, "notes": ["The gradients are for atoms at rest. Vzz is the tensor's principal value of largest size. A coupling is the size of eQVzz/h, for the isotope's tabulated quadrupole moment Q (Stone, IAEA, INDC(NDS)-0833, 2021). A site's number counts its element's sites in the structure's order.", "Spin–orbit coupling is left out, which can move the gradients at and beside Sb. In our tests it moved some heavy elements' by next to nothing, and Bi's in Bi₂Se₃ by over half.", "The remaining notes are on the crystal's structure and ground state.", "The gap of a halide in r²SCAN+rVV10 is typically 25 to 35% too narrow, by our tests."], "caution": "Some of these results are doubtful; see the notes after them.", "structure": {"cell": {"a": 8.919, "b": 13.855, "c": 6.447, "beta": 117.79}, "sites": [["K", "4e", 0, 0.1193, 0.25], ["Sb", "4e", 0, 0.4387, 0.25], ["Cl", "8f", 0.2794, 0.4292, 0.2103], ["Cl", "8f", 0.1087, 0.3208, 0.5586]], "relaxed_in": "r²SCAN+rVV10", "starting_structure": "a calculated one from the Alexandria database"}, "values": {"sites": {"K": {"Vzz_1e21_V_per_m2": 0.99, "asymmetry": 0.99, "isotope": "39K", "quadrupole_coupling_size_MHz": 1.44, "highest_NQR_line_MHz": 0.829}, "Sb": {"Vzz_1e21_V_per_m2": -18.5, "asymmetry": 0.21, "isotope": "121Sb", "quadrupole_coupling_size_MHz": 243, "highest_NQR_line_MHz": 72.3}, "Cl1": {"Vzz_1e21_V_per_m2": 10.8, "asymmetry": 0.47, "Vzz_axis": "towards a neighbouring Sb", "isotope": "35Cl", "quadrupole_coupling_size_MHz": 21.4, "highest_NQR_line_MHz": 11.1}, "Cl2": {"Vzz_1e21_V_per_m2": 19.9, "asymmetry": 0.16, "Vzz_axis": "towards a neighbouring Sb", "isotope": "35Cl", "quadrupole_coupling_size_MHz": 39.3, "highest_NQR_line_MHz": 19.7}}}, "ground_state": {"method": "r²SCAN+rVV10", "program": "dft", "energy_above_hull_meV_per_atom": 25, "magnetic_order": "none"}, "notes_on_the_results": {"notes": ["By Löwdin's projections, Cl1's p orbital along the axis of Vzz holds 1.70 electrons, and the two across it 1.93 each on average; Cl2's p orbital along the axis of Vzz holds 1.55 electrons, and the two across it 1.93 each on average. These counts move charge from anions to cations, so they compare only between sites with like neighbours, and to about 0.03 electron. In our tests such counts followed large changes of a gradient, but not always those of about 10%.", "Where the asymmetry is near 1, Vzz's sign and axis say little.", "The remaining notes are on the crystal's structure and ground state.", "The crystal's relaxation moved far from the starting structure."]}, "run_times": {"this_property": ["r²SCAN+rVV10 single point with electric field gradients (12 atoms, 105 k-points): 8 s on 16 vCPUs (AMD EPYC).", "r²SCAN+rVV10 single point (12 atoms, 105 k-points): 12 s on 16 vCPUs (Intel Xeon).", "Together these used 5.3 vCPU-minutes."]}}